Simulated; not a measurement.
{"formula": "Ta2FePtSn2", "space_group": "I-42d", "property": "point defect", "of": {"defect": "Fe vacancy"}, "method": {"name": "r²SCAN supercell at one k-point, searched from several starting structures in PBEsol, corrected for its size, and set against HSE06's band edges", "program": "VASP 6.6.1, with our DFT code for the band edges and the permittivity, and pydefect 0.10.1 for the correction"}, "notes": ["Charges from +2 to −2 were calculated, in a supercell of 60 atoms whose images lie 11.4 Å apart. There, at one mean-value k-point, away from Γ, VASP relaxed eleven defect structures with PBEsol, and then, with r²SCAN, the best at each charge that the defect held. A relaxation stops, often at its first step in the second functional, once it is predicted to gain under 4 meV more in the first or 8 meV in the second, and that gain is counted. One that runs out of steps may have up to 50 meV left. The size correction (after Kumagai and Oba) uses a static permittivity of 31 to 32 by axis.", "The remaining notes are on the crystal's structure and ground state.", "r²SCAN puts the magnetic metals Cr, Fe and Co too low in energy beside many of their compounds, so one that has been made can seem unstable, most of all where that element is among its competing phases.", "In an intermetallic compound, boride, carbide or silicide of a transition metal, the gap in r²SCAN can be too wide as well as too narrow."], "caution": "Some of these results are doubtful; see the notes after them.", "structure": {"cell": {"a": 6.107, "c": 12.094}, "sites": [["Ta", "8d", 0.2348, 0.25, 0.125], ["Fe", "4a", 0, 0, 0], ["Pt", "4b", 0, 0, 0.5], ["Sn", "8d", 0.7638, 0.25, 0.125]], "relaxed_in": "r²SCAN", "starting_structure": "a calculated one from the Open Quantum Materials Database"}, "values": {"host_band_gap_eV": 1.4, "stable_charges": [2, 1, 0, -1], "further_charges_may_be_stable": true, "transition_levels": [{"charges": "+2/+1", "above_valence_band_eV": 1.05, "below_conduction_band_eV": 0.36}, {"charges": "+1/0", "above_valence_band_eV": 1.13, "below_conduction_band_eV": 0.28}, {"charges": "0/-1", "above_valence_band_eV": 1.23, "below_conduction_band_eV": 0.18}], "formation_energy_with_fermi_level_at_valence_band_top_eV": {"+2": 1.39, "+1": 2.44, "0": 3.56, "-1": 4.79}, "formation_energy_with_fermi_level_in_mid_gap_eV": 2.8, "growth_for_these_energies": {"favours_the_defect": "most", "chemical_potentials_from_elements_at_0_K_eV": {"Fe": -0.12}, "in_equilibrium_with": ["elemental Sn", "solid Ta₁₃Pt₃ from our own calculations", "solid Ta₄Pt₅Sn₅ from OQMD"]}, "opposite_growth": {"chemical_potentials_from_elements_at_0_K_eV": {"Fe": 0.0}, "in_equilibrium_with": ["elemental Fe"], "adds_to_formation_energy_eV": 0.12}, "unpaired_electrons": {"+2": 0, "+1": 1, "0": null, "-1": 1}}, "ground_state": {"method": "r²SCAN", "program": "our DFT code", "energy_above_hull_meV_per_atom": 9, "magnetic_order": "none"}, "notes_on_the_results": {"notes": ["Aligned by the mean electrostatic potential, HSE06's valence-band top lies 0.26 eV below r²SCAN's, and its conduction-band bottom 0.13 eV above r²SCAN's, whose gap is 1.01 eV with the supercell's settings. These values leave out spin–orbit coupling, which narrows the ground state's gap by 0.05 eV. Unless it is said below, a deep level stays put while those edges move, so its depth changes by that edge's shift.", "At a charge of +1, 0 and −1 the electron has a wide orbital made of the band's own states, so that electron's energy is counted from the conduction-band bottom, and moves with it from r²SCAN to HSE06.", "At a charge of 0, with two unpaired electrons, its 4 nearest Ta (at first 2.58 Å away) move by under 0.05 Å on average, and its 4 nearest Sn (at first 2.59 Å away) move about 0.1 Å inwards. At a charge of −1, with one unpaired electron, its 4 nearest Ta (at first 2.58 Å away) move about 0.05 Å inwards, and its 4 nearest Sn (at first 2.59 Å away) move about 0.1 Å inwards. At a charge of +1, with one unpaired electron, its 4 nearest Ta (at first 2.58 Å away) move by under 0.05 Å on average, and its 4 nearest Sn (at first 2.59 Å away) move about 0.1 Å inwards. At a charge of +2, its 4 nearest Ta (at first 2.58 Å away) move about 0.05 Å outwards, and its 4 nearest Sn (at first 2.59 Å away) move about 0.1 Å inwards.", "The following capture's numbers are only for information, and aren't settled, since a carrier has a wide orbital, which so small a cell confines. At a charge of +1 the defect can capture a hole from the valence-band top, which frees 1.05 eV. The atoms then move, by 1.3 amu^½ Å in mass-weighted distance, and give 0.07 eV to phonons, so the emission peaks at 0.98 eV. Of that relaxation, 0.04 eV is the correction for the cell's size, mostly for the ions' polarisation beyond it. The motion and its forces are only those within the cell. They relax too little within the cell for the phonons' energy to be told from noise, but by a classical estimate the band is 0.14 eV wide at half its height at 300 K. As it came, that energy is 22 meV, for a Huang–Rhys factor of 3.3, which is only for information. The two states' parabolas cross 3.3 eV up, which is the classical barrier to capture without light. Any error in HSE06's gap passes into these energies.", "The spin isn't settled, since with no unpaired electrons the charge of 0 lies only about 0.02 eV higher than with two. This method has missed carriers that trap themselves on low-spin Co in its oxides, so it may miss one on Fe and Pt here, and a level near a band edge may in truth be deeper.", "These further numbers aren't settled. A state at a charge of −2 isn't counted, since a carrier is too loosely held for this method to be trusted on its energy. If it is counted, then by r²SCAN's own states, at +2, +1, 0, −1 and −2, (−1/−2) lies 0.09 eV below the conduction-band bottom. A carrier in a wide orbital is counted from its band edge there, and moves with it from r²SCAN to HSE06. The energy of so spread an electron depends on the cell. At its one k-point, the perfect crystal's lowest empty level lies 0.23 eV above the conduction-band bottom.", "The charges +1 and 0 are stable by 0.05 eV at most, which is within this method's error, so they may not all be stable. Each charge's spin was chosen at a k-point that splits degenerate levels, and in PBEsol unless another came close there, so a higher one may be the true one. HSE06 may make the gap of a non-magnetic compound of Fe far too wide, as it does pyrite's by over 1 eV, so levels may lie nearer one edge or both than is given. The edges' error also passes into the formation energies of charged states, and of those with a shallow or localised carrier.", "The remaining notes are on the crystal's structure and ground state.", "The crystal lies 9 meV per atom above another structure of this formula, one from our own calculations in space group R3m."], "on_the_method": {"known_error": "This sort of defect wasn't checked systematically, but donors' levels deeper than 0.1 eV were 0.4 eV from measured ones on average, and anion vacancies' 0.6 eV; formation energies were 0.5 eV off for Schottky and Frenkel pairs, nearly all in halides, and a like calculation of neutral oxygen vacancies was 0.8 eV off."}}, "run_times": {"this_property": ["Our DFT code, r²SCAN single point (12 atoms, 75 k-points): 12 s on 4 vCPUs (AMD EPYC).", "Our DFT code, HSE06 single point with band energies (12 atoms, 75 k-points, bands at 3 k-points): 88 s on 16 vCPUs (AMD EPYC).", "Our DFT code, r²SCAN single point with band energies (12 atoms, 75 k-points, bands at 4 k-points): 9 s on 4 vCPUs (AMD EPYC).", "Our DFT code, r²SCAN DFPT Γ-point phonons, permittivity and Born charges with their ground state (12 atoms, 5×5×5 k-mesh, further k-points of its own for the field's response): 99 s on 16 vCPUs (AMD EPYC).", "pydefect, finite-size charge corrections, 14 runs: 2 to 3 s each on 4 vCPUs, summing to 30 s.", "Its runs, timed or not, include those on the perfect crystal, and any on an element, but not those behind its hull of competing phases."]}}